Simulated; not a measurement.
{"formula": "PbC4N6", "space_group": "Pnma", "property": "Bader charges", "method": {"name": "r²SCAN, with Bader's analysis of the density", "program": "our DFT code", "known_error": "In our tests on over 100 crystals, our DFT code's and VASP's mean charges of an element differed by 0.01 e in the median, and by about 0.3 e at most, in perchlorates, where our DFT code's match a calculation with all the electrons."}, "notes": ["Sites are numbered by element in the order of the structure's list, and are given only where an element's atoms differ by 0.05 e or more.", "A Bader charge is not an oxidation state: in a salt it's usually smaller, and in an alloy it also counts how the atoms share the space.", "Our own script averages the atoms' charges, and gives any maximum of the density on a bond between two like atoms of a non-metal or metalloid to those atoms.", "The values leave out spin–orbit coupling.", "The remaining notes are on the crystal's structure and ground state.", "The gap in r²SCAN is typically 20 to 30% too narrow, by our tests.", "With spin–orbit coupling a gap in r²SCAN is usually too narrow, so it needn't be nearer the real one than the gap without."], "structure": {"cell": {"a": 13.624, "b": 3.956, "c": 12.115}, "sites": [["Pb", "4c", 0.2166, 0.25, 0.1183], ["C", "4c", 0.0165, 0.25, 0.887], ["C", "4c", 0.1543, 0.25, 0.4278], ["C", "4c", 0.1731, 0.25, 0.819], ["C", "4c", 0.4966, 0.25, 0.1381], ["N", "4c", 0.0912, 0.25, 0.3499], ["N", "4c", 0.1108, 0.25, 0.8981], ["N", "4c", 0.2199, 0.25, 0.491], ["N", "4c", 0.238, 0.25, 0.7551], ["N", "4c", 0.411, 0.25, 0.1382], ["N", "4c", 0.4306, 0.25, 0.6118]], "relaxed_in": "r²SCAN", "starting_structure": "a measured one from the Crystallography Open Database"}, "values": {"mean_charges_e": {"Pb": 1.53, "C": 1.79, "N": -1.45}, "charges_of_unlike_sites_e": {"N1": -1.53, "N2": -1.54, "N3": -1.43, "N4": -1.42, "N5": -1.38, "N6": -1.39}, "mean_basin_volumes_Å3": {"Pb": 21.3, "C": 7.6, "N": 18.5}}, "ground_state": {"method": "r²SCAN", "program": "our DFT code", "energy_above_hull_meV_per_atom": 301, "magnetic_order": "none"}, "run_times": {"this_property": ["Our DFT code, r²SCAN single point with Bader charges (44 atoms, 56 k-points): 30 s on 16 vCPUs (Intel Xeon)."]}}